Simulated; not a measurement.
{"formula": "C7H11NO8Sr", "space_group": "P-1", "property": "orbital make-up of the electronic states", "method": {"name": "r²SCAN+rVV10, with Löwdin's projections of the states", "program": "our DFT code", "known_error": "In our tests on 61 crystals, our DFT code and VASP agreed within 0.05 eV on a centre and 1 point on a share nine times in ten, but another choice of orbitals often changes a share by 10 to 60% of itself, and typically moves a centre by 0.1 eV, or by 0.3 for an early metal's d and 0.7 for a metal's p."}, "notes": ["Our DFT code projects the states on free atoms' orbitals, made orthogonal by Löwdin's method, and our own script averages over energy, so counts and shares are approximate.", "A shell's centre is the mean energy of the middle 80% of its filled states, over all its element's atoms, and its marks are the means around their 10% and 90% points. Its count includes its share of the bonds, so a formally empty shell has one too.", "What a shell has below the lowest energy that is counted, as in the 2s bands of N, O and F, is left out, so its count can be short.", "Energies are from the valence-band top, and states are counted down to −12 eV. A shell may have gaps between its marks, so its centre is a mean and needn't be a level. Weight in a distant band can pull a mark far out, and the centre too.", "The shares of the highest filled and the lowest empty state are means over any states that are degenerate with them. Those within 0.3 eV can differ, since a flatter band nearby can outweigh that state.", "The rest of the states lies in shells that aren't named, such as most elements' outer s, or in no orbital, as between the atoms. Most metals' empty p shells aren't projected on, so their neighbours' counts and shares take in part of that weight.", "The empty d shell of Sr is projected on for the shares, and not for the counts.", "The d shell of Sr is wide enough to take in part of the neighbours' states, so its weight in the filled states can be too high.", "The remaining notes are on the crystal's structure and ground state.", "The gap in r²SCAN+rVV10 is typically 20 to 30% too narrow, by our tests."], "structure": {"cell": {"a": 6.901, "b": 8.373, "c": 10.628, "alpha": 62.53, "beta": 73.43, "gamma": 71.05}, "sites": [["Sr", "2i", 0.2191, 0.4172, 0.0994], ["C", "2i", 0.2285, 0.088, 0.6883], ["C", "2i", 0.272, 0.6462, 0.5312], ["C", "2i", 0.3229, 0.5982, 0.7718], ["C", "2i", 0.376, 0.6735, 0.6117], ["C", "2i", 0.406, 0.1803, 0.6077], ["C", "2i", 0.4822, 0.7842, 0.3215], ["C", "2i", 0.4624, 0.2368, 0.4599], ["O", "2i", 0.0343, 0.2227, 0.042], ["O", "2i", 0.1344, 0.0562, 0.6207], ["O", "2i", 0.1504, 0.1391, 0.3336], ["O", "2i", 0.1724, 0.646, 0.2121], ["O", "2i", 0.1763, 0.5155, 0.8311], ["O", "2i", 0.1806, 0.0497, 0.8227], ["O", "2i", 0.43, 0.6154, 0.8414], ["O", "2i", 0.4855, 0.8084, 0.9957], ["N", "2i", 0.3249, 0.6996, 0.3893], ["H", "2i", 0.0381, 0.8796, 0.9023], ["H", "2i", 0.059, 0.0714, 0.3328], ["H", "2i", 0.0523, 0.7488, 0.1877], ["H", "2i", 0.1409, 0.1836, 0.9734], ["H", "2i", 0.1467, 0.1069, 0.4351], ["H", "2i", 0.1446, 0.5767, 0.5835], ["H", "2i", 0.2217, 0.6582, 0.2876], ["H", "2i", 0.3845, 0.7433, 0.072], ["H", "2i", 0.3979, 0.9042, 0.9256], ["H", "2i", 0.3817, 0.2122, 0.3994], ["H", "2i", 0.5205, 0.8237, 0.2062]], "relaxed_in": "r²SCAN+rVV10", "starting_structure": "a measured one from the Crystallography Open Database"}, "values": {"filled_shells": {"C 2p": {"electrons_per_atom": 2.5, "centre_eV": -4.71, "lower_mark_eV": -9.5, "upper_mark_eV": -0.6}, "O 2p": {"electrons_per_atom": 4.9, "centre_eV": -2.86, "lower_mark_eV": -6.8, "upper_mark_eV": -0.4}, "N 2p": {"electrons_per_atom": 3.6, "centre_eV": -3.53, "lower_mark_eV": -9.6, "upper_mark_eV": -0.2}, "H 1s": {"electrons_per_atom": 0.5, "centre_eV": -5.96, "lower_mark_eV": -8.4, "upper_mark_eV": -3.0}}, "shares_within_0.3_eV_of_the_valence_band_top_percent": {"O 2p": 62, "C 2p": 21, "N 2p": 11, "H 1s": 2, "Sr 4d": 1, "the rest": 3}, "shares_within_0.3_eV_of_the_conduction_band_bottom_percent": {"C 2p": 75, "O 2p": 13, "N 2p": 7, "the rest": 4}, "shares_of_the_highest_filled_state_percent": {"O 2p": 53, "N 2p": 24, "C 2p": 15, "H 1s": 3, "Sr 4d": 1, "the rest": 5}, "shares_of_the_lowest_empty_state_percent": {"C 2p": 78, "O 2p": 15, "N 2p": 3, "Sr 4d": 1, "the rest": 4}}, "ground_state": {"method": "r²SCAN+rVV10", "program": "our DFT code", "energy_above_hull_meV_per_atom": 113, "magnetic_order": "none"}, "notes_on_the_results": {"notes": ["The remaining notes are on the crystal's structure and ground state.", "Its volume ends 5% smaller than in the measured structure from which it began. The calculation leaves out thermal and zero-point expansion."]}, "run_times": {"this_property": ["Our DFT code, r²SCAN+rVV10 single point with density of states, 2 runs (56 atoms, 48 k-points, 432-point k-mesh for the density of states): 2.7 min each on 16 vCPUs (AMD EPYC).", "Of these, the runs added for the analysis of the shells (methods run: r²SCAN+rVV10) used 43 vCPU-minutes.", "Of these, the runs added for the analysis of the band edges (methods run: r²SCAN+rVV10) used 43 vCPU-minutes.", "A calculation may also rest on runs that weren't added for it."]}}